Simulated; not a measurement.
{"title": "Cl* + H* → HCl(g), at the two atoms of one dimer (Si–Cl and Si–H) on Si(001)-2×1, with one Sn atom just under the site", "sort": "recombinative desorption", "process": "epitaxy on Si from the vapour, or its doping, pretreatment or contamination", "equation": "Cl* + H* → HCl(g)", "surface": "Si(001)-2×1, with one Sn atom just under the site: rows of dimers, eight to a cell. It is clean but for the reacting site. The site is the two atoms of one dimer (Si and Si), of which the first bears Cl and the second H. In the equation, * marks a group on the surface.", "series": [{"series": "recombinative desorption, as a guest atom changes (reaction: Cl* + H* → HCl(g); crystal: Si; face: (001)-2×1; cover of the other sites: none; at the two atoms of one dimer (Si–Cl and Si–H))", "what_changes": "a guest atom", "here": "with one Sn atom just under the site"}, {"series": "recombinative desorption, as the reaction changes (crystal: Si; face: (001)-2×1; cover of the other sites: none; site: the two atoms of one dimer; a guest atom: with one Sn atom just under the site)", "what_changes": "the reaction", "here": "Cl* + H* → HCl(g), at the two atoms of one dimer (Si–Cl and Si–H)"}, {"series": "recombinative desorption, as the cover of the other sites changes (reaction: Cl* + H* → HCl(g); crystal: Si; face: (001)-2×1; a guest atom: with one Sn atom just under the site; at the two atoms of one dimer (Si–Cl and Si–H))", "what_changes": "the cover of the other sites", "here": "none"}, {"series": "recombinative desorption, as the site changes (reaction: Cl* + H* → HCl(g); crystal: Si; face: (001)-2×1; cover of the other sites: none; a guest atom: with one Sn atom just under the site)", "what_changes": "the site", "here": "at the two atoms of one dimer (Si–Cl and Si–H)"}], "method": {"slab": "The slab has 7 atomic layers, and was built at the bulk's r²SCAN+rVV10 lattice constants. Its lowest two layers are held, as is the underside's ending of H. The top's reconstruction and cover were chosen, and weren't tested against others. For this record DFT relaxed all but the 64 held atoms of the slab's 146 (SnSi₁₁₁H₃₃Cl), in a periodic cell of 15.37 by 15.37 Å at 90° (2.36 nm²) that is 25 Å high.", "dft": "Plane-wave PAW DFT in our DFT code, with a cutoff of 510 eV (around which the plane waves fade out), the single k-point (0.25, 0.25), Gaussian smearing of 0.02 eV and a dipole correction. Each gas is one molecule in a box, at the same cutoff. Structures were converged on r²SCAN+rVV10's own forces, to 0.03 eV/Å unless a doubt says otherwise, by our optimiser, in which a learned potential only chooses the next point. Each energy is then a single point with a search for lower electronic states, magnetic ones included. The values in HSE06-D3(BJ), rev-vdW-DF2 and RPBE are such single points on r²SCAN+rVV10's structures, and not those methods' own minima or saddles. RPBE has no dispersion term, so can put a state that dispersion binds, as it does a large adsorbed molecule, far too high.", "search": "Paths were searched with the potential PET-MAD (PET-MAD-S 1.6, learned from r²SCAN without spin), with D3(BJ) added. From 3 choices of reacting atoms it relaxed 95 poses with the bonds half made, tried to climb from 3 of them to saddles, and drove the bonds from 10 other starts, and found 9 paths, repeats included. One of the lowest paths was then tried in DFT. Each saddle has a negative curvature in DFT, and was followed down on both sides. A lower path, or another reaction altogether, may exist.", "zero_point_terms": "They are harmonic, from the vibrations of 8 atoms at and around the reacting bonds, with all the others held. Each is for r²SCAN+rVV10's own states, and needn't suit a method whose value is between others."}, "known_errors": ["This sort of step missed our check against measurements. Against 6 measured barriers to the desorption of H₂ from Si, Ge and diamond, and of HCl and HBr from Ge, with zero-point terms added and the lowest of our mechanisms for each, r²SCAN+rVV10 was off by 0.33 eV on average (15% of their mean size), and too high in 4. On the same structures the error was 0.34 eV (15%) in HSE06-D3(BJ), 0.43 eV (19%) in rev-vdW-DF2, 0.49 eV (21%) in RPBE. Of 8 differences over 0.3 eV between those cases, r²SCAN+rVV10 had the right sign in 8, and was off by 0.63 eV (39%) on average. Most of the references rest on desorption peaks with an assumed prefactor, and are uncertain by about 15%. The largest misses, on diamond, are each for one mechanism. ", "In 94 random steps of this kind, a second search with two to four times the tries found a path more than 0.1 eV lower, or one with no barrier, in 6, where barriers averaged 1.0 eV. Six slower ones hadn't ended, and neither search can find a mechanism that wasn't among its routes.", "On our structures, mostly of non-metals, VASP's single points repeated 133 of r²SCAN+rVV10's barriers to 0.008 eV on average (1% of their mean size), and 159 reaction energies to 0.012 eV (1%). A finer k-mesh moved such values by under 0.01 eV on average (under 1%), and by 0.17 eV at most.", "Energies are electronic ones, extrapolated to no smearing, with no zero-point, thermal or entropy terms and no spin–orbit coupling. They hold for this slab and coverage, and the slab's size wasn't varied for this case."], "doubts": ["Some of these results are doubtful; see the notes after them."], "reacting_bonds": {"site_and_mechanism": "the two groups join and leave", "bonds_to_form": ["Cl146–H145"], "bonds_to_break": ["Si12–H145"], "bonds_free_to_break_or_stay": ["Si11–Cl146"]}, "outcome": "One saddle was found on the path. The path's largest rise is from the surface before the step to the products apart.", "values": [{"quantity": "barrier", "definition": "The energy of the saddle less that of the surface before the step.", "eV": {"r²SCAN+rVV10": 2.59, "HSE06-D3(BJ)": 2.49, "rev-vdW-DF2": 2.35, "RPBE": 2.32}, "agreement": "The slab's 3 methods with dispersion span 0.24 eV, or 9% of r²SCAN+rVV10's value.", "zero_point_term_to_add_eV": {"r²SCAN+rVV10": -0.05}}, {"quantity": "reverse barrier", "definition": "The energy of the saddle less that of the path's end.", "eV": {"r²SCAN+rVV10": 0.01, "HSE06-D3(BJ)": 0.01, "rev-vdW-DF2": 0.01, "RPBE": 0.0}, "agreement": "The slab's 3 methods with dispersion span 0.00 eV.", "zero_point_term_to_add_eV": {"r²SCAN+rVV10": -0.01}}, {"quantity": "largest rise", "definition": "Each method's own largest rise from one state to a later one, between the reactants and the products, among the states that it calculated. In r²SCAN+rVV10 it's from the surface before the step to the products apart.", "eV": {"r²SCAN+rVV10": 2.87, "HSE06-D3(BJ)": 2.79, "rev-vdW-DF2": 2.59, "RPBE": 2.32}, "agreement": "The slab's 3 methods with dispersion span 0.28 eV, or 10% of r²SCAN+rVV10's value.", "zero_point_term_to_add_eV": {"r²SCAN+rVV10": -0.08}}, {"quantity": "reaction energy", "definition": "The energy of the products apart less that of the surface before the step. It's negative where the step releases energy. The surface after is the lowest of 3 relaxed forms.", "eV": {"r²SCAN+rVV10": 2.87, "HSE06-D3(BJ)": 2.79, "rev-vdW-DF2": 2.59, "RPBE": 2.28}, "agreement": "The slab's 3 methods with dispersion agree on the sign, and span 0.28 eV, or 10% of r²SCAN+rVV10's value. RPBE, without dispersion, has the same sign as r²SCAN+rVV10.", "zero_point_term_to_add_eV": {"r²SCAN+rVV10": -0.08}}, {"quantity": "reaction energy before anything leaves", "definition": "The energy of the path's end less that of the surface before the step.", "eV": {"r²SCAN+rVV10": 2.58, "HSE06-D3(BJ)": 2.48, "rev-vdW-DF2": 2.34, "RPBE": 2.32}, "agreement": "The slab's 3 methods with dispersion agree on the sign, and span 0.24 eV, or 9% of r²SCAN+rVV10's value. RPBE, without dispersion, has the same sign as r²SCAN+rVV10.", "zero_point_term_to_add_eV": {"r²SCAN+rVV10": -0.04}}, {"quantity": "desorption energy of what leaves", "definition": "The energy of the products apart less that of the path's end. It includes the surface's relaxation afterwards, and no barrier to it was searched for.", "eV": {"r²SCAN+rVV10": 0.29, "HSE06-D3(BJ)": 0.31, "rev-vdW-DF2": 0.25, "RPBE": -0.04}, "agreement": "The slab's 3 methods with dispersion agree on the sign, and span 0.06 eV, or 21% of r²SCAN+rVV10's value. RPBE, without dispersion, has the opposite sign to r²SCAN+rVV10.", "zero_point_term_to_add_eV": {"r²SCAN+rVV10": -0.04}}], "rate_constants": {"about": "log₁₀ of rates in s⁻¹ over one saddle at one site, by harmonic transition-state theory. Each takes its method's energies, and r²SCAN+rVV10's quantum vibrations of the atoms that the zero-point terms cover, with those under 50 cm⁻¹ raised to that. The spread is that of the methods with dispersion. It isn't the whole error, since tunnelling, other paths, anharmonic motion and the other atoms' entropy are left out. None is given where a barrier is too low for the theory, or from a molecule that the method binds by under 3kT. They haven't been checked against measurements, and aren't rates of growth or etching.", "tables": [{"of": "From the surface before the step over the saddle. The products lie above this saddle, so the whole step can be far slower.", "rates": [{"celsius": 400, "log10_per_second": {"r²SCAN+rVV10": -4.9, "HSE06-D3(BJ)": -4.1, "rev-vdW-DF2": -3.1, "RPBE": -2.9}, "spread_in_decades": 1.8}, {"celsius": 600, "log10_per_second": {"r²SCAN+rVV10": -0.4, "HSE06-D3(BJ)": 0.2, "rev-vdW-DF2": 1.0, "RPBE": 1.2}, "spread_in_decades": 1.4}, {"celsius": 800, "log10_per_second": {"r²SCAN+rVV10": 2.4, "HSE06-D3(BJ)": 2.9, "rev-vdW-DF2": 3.5, "RPBE": 3.7}, "spread_in_decades": 1.1}, {"celsius": 1000, "log10_per_second": {"r²SCAN+rVV10": 4.3, "HSE06-D3(BJ)": 4.7, "rev-vdW-DF2": 5.3, "RPBE": 5.4}, "spread_in_decades": 1.0}]}]}, "notes": ["HSE06-D3(BJ)'s values are less sure, since the program warned of the surface before the step, the saddle, the path's end and the surface after the step (dispersion reference change)."], "states": {"about": "All of these are r²SCAN+rVV10's, unless a key names another method. An atom's number is its place in the cell, and a bonded neighbour is any atom within about 1.3 times the sum of the covalent radii, which at a saddle can be a mere contact. Energies count from the surface before the step, with any arriving gas far away. An imaginary wavenumber is from DFT's curvature along a direction that the optimiser's model gave, so its size is a lower limit. Stiff vibrations are the harmonic ones above 1300 cm⁻¹, of the atoms around the reacting bonds alone. Bader's charges are left out where their basins were doubtful, and on a slab with covalent bonds between like atoms, where their signs can mislead. Löwdin's are on another scale, and are too positive by the electrons that their orbitals miss, as their mean shows. A slab's gap and edges are those of the whole thin slab at its k-points, surface states and underside included, so they aren't the material's own. Those points omit Γ, so they can overstate even the slab's gap, and serve only to compare states. Where a molecule has no bound empty level, its LUMO is a state of its box. The dipole is the whole cell's, and is positive where its positive end is on top.", "in_order": [{"state": "the surface before the step", "is": "a minimum", "energy_eV": 0.0, "lengths_Å": {"Cl146–H145": 3.68, "Si12–H145": 1.49, "Si11–Cl146": 2.08}, "stiff_vibrations_per_cm": [2174], "bonded_neighbours_Å": {"Si11": "Cl146 2.08, Si27 2.35, Si12 2.40, Sn23 2.57", "Si12": "H145 1.49, Si28 2.35, Si24 2.37, Si11 2.40", "H145": "Si12 1.49", "Cl146": "Si11 2.08"}, "loewdin_charges_e": {"Si11": 0.33, "Si12": 0.17, "H145": -0.03, "Cl146": -0.23, "mean of all atoms": 0.04}, "gap_eV": {"r²SCAN+rVV10": 0.66, "HSE06-D3(BJ)": 1.04}, "band_edges_from_the_vacuum_eV": {"r²SCAN+rVV10": {"highest_filled": -5.42, "lowest_empty": -4.76}, "HSE06-D3(BJ)": {"highest_filled": -5.6, "lowest_empty": -4.56}}, "dipole_e_Å": -0.38}, {"state": "the path's start", "is": "a minimum", "energy_eV": 0.0, "lengths_Å": {"Cl146–H145": 3.69, "Si12–H145": 1.49, "Si11–Cl146": 2.08}}, {"state": "the saddle", "is": "a saddle", "energy_eV": 2.59, "lengths_Å": {"Cl146–H145": 1.29, "Si12–H145": 3.55, "Si11–Cl146": 2.74}, "angles_deg": {"Si12–H145–Cl146": 95, "Si11–Cl146–H145": 91}, "imaginary_wavenumber_per_cm": 121, "stiff_vibrations_per_cm": [2891], "bonded_neighbours_Å": {"Si11": "Si27 2.33, Si12 2.37, Sn23 2.55", "Si12": "Si11 2.37, Si28 2.38, Si24 2.40", "H145": "Cl146 1.29", "Cl146": "H145 1.29"}, "loewdin_charges_e": {"Si11": 0.2, "Si12": -0.18, "H145": 0.29, "Cl146": -0.03, "mean of all atoms": 0.04}, "gap_eV": {"r²SCAN+rVV10": 0.64, "HSE06-D3(BJ)": 1.02}, "dipole_e_Å": -0.02}, {"state": "the path's end", "is": "a minimum", "energy_eV": 2.58, "lengths_Å": {"Cl146–H145": 1.29, "Si12–H145": 4.13, "Si11–Cl146": 2.72}, "stiff_vibrations_per_cm": [2860], "bonded_neighbours_Å": {"Si11": "Si27 2.33, Si12 2.37, Sn23 2.55, Cl146 2.72", "Si12": "Si11 2.37, Si28 2.38, Si24 2.40", "H145": "Cl146 1.29", "Cl146": "H145 1.29, Si11 2.72"}, "loewdin_charges_e": {"Si11": 0.2, "Si12": -0.15, "H145": 0.29, "Cl146": -0.03, "mean of all atoms": 0.04}, "gap_eV": {"r²SCAN+rVV10": 0.64, "HSE06-D3(BJ)": 1.02}, "dipole_e_Å": -0.08}, {"state": "the surface after the step", "is": "a minimum", "bonded_neighbours_Å": {"Si11": "Si12 2.35, Si27 2.40, Sn23 2.59", "Si12": "Si28 2.32, Si24 2.35, Si11 2.35"}, "loewdin_charges_e": {"Si11": -0.14, "Si12": 0.24, "mean of all atoms": 0.04}, "gap_eV": {"r²SCAN+rVV10": 0.63, "HSE06-D3(BJ)": 1.01}, "band_edges_from_the_vacuum_eV": {"r²SCAN+rVV10": {"highest_filled": -5.36, "lowest_empty": -4.73}, "HSE06-D3(BJ)": {"highest_filled": -5.52, "lowest_empty": -4.52}}, "dipole_e_Å": -0.32}, {"state": "the leaving gas", "is": "a molecule of HCl", "lengths_Å": {"Cl146–H145": 1.28}, "stiff_vibrations_per_cm": [2972], "bonded_neighbours_Å": {"H145": "Cl146 1.28", "Cl146": "H145 1.28"}, "loewdin_charges_e": {"H145": 0.28, "Cl146": -0.19, "mean of all atoms": 0.05}, "homo_lumo_gap_eV": {"r²SCAN+rVV10": 7.77, "HSE06-D3(BJ)": 8.29}}]}, "structures": {"about": "Positions in Å of the reacting groups and the atoms that hold them, with the vacuum along +z. The slab is periodic in its plane, so two bonded atoms may be printed a cell apart. The minima and saddles are r²SCAN+rVV10's.", "the path's start": "Si11 8.44 7.85 15.13; Si12 10.83 7.73 15.04; Sn23 7.71 5.67 14.00; Si24 11.43 5.80 13.79; Si27 7.83 9.70 13.82; Si28 11.45 9.60 13.75; H145 11.44 7.74 16.40; Cl146 7.83 8.04 17.11", "the saddle": "Si11 8.73 7.81 14.79; Si12 11.03 7.72 15.33; Sn23 7.70 5.61 13.99; Si24 11.43 5.88 13.83; Si27 7.83 9.73 13.80; Si28 11.45 9.51 13.81; H145 8.50 7.17 17.75; Cl146 7.72 8.10 17.31", "the path's end": "Si11 8.73 7.81 14.78; Si12 11.03 7.73 15.33; Sn23 7.71 5.62 13.97; Si24 11.43 5.89 13.84; Si27 7.84 9.73 13.80; Si28 11.45 9.51 13.80; H145 7.60 6.71 17.37; Cl146 7.59 7.99 17.25"}, "notes_on_the_results": {"doubts": ["At the saddle none of the step's own bonds is clearly forming or breaking: each is either well beyond a bond's length or little changed by the unstable mode, in which H145 moves most. So it's either a very loose saddle or that of another motion on the way, such as a group's turning. Values that rest on it are this path's, and a better path may lie lower."]}, "run_times": ["relaxations with the learned potential PET-MAD and D3(BJ) (146 atoms): 72 s on 8 vCPUs (AMD EPYC).", "r²SCAN+rVV10 relaxation in our DFT code, with the learned potential PET-MAD choosing the steps, 7 runs (144 to 146 atoms): 65 to 132 s each on 16 vCPUs (AMD EPYC, Intel Xeon).", "r²SCAN+rVV10 single point in our DFT code, with a search for lower electronic states, 11 runs (144 to 146 atoms): 130 to 338 s each on 16 vCPUs (AMD EPYC, Intel Xeon).", "search for the step's paths with the learned potential PET-MAD and D3(BJ) (146 atoms): 3,618 s on 16 vCPUs (AMD EPYC).", "r²SCAN+rVV10 search for saddles and their ends in our DFT code, with the learned potential PET-MAD choosing the steps (146 atoms): 1,866 s on 16 vCPUs (AMD EPYC).", "r²SCAN+rVV10 relaxation of a molecule in our DFT code, with the learned potential PET-MAD choosing the steps (2 atoms): 18 s on 8 vCPUs (Intel Xeon).", "r²SCAN+rVV10 single point of a molecule in our DFT code, with a search for lower electronic states (2 atoms): 18 s on 8 vCPUs (Intel Xeon).", "rev-vdW-DF2 single point of a molecule in our DFT code, with a search for lower electronic states (2 atoms): 17 s on 8 vCPUs (Intel Xeon).", "RPBE single point of a molecule in our DFT code, with a search for lower electronic states (2 atoms): 9 s on 8 vCPUs (AMD EPYC).", "HSE06-D3(BJ) single point of a molecule in our DFT code, with a search for lower electronic states (2 atoms): 18 s on 8 vCPUs (Intel Xeon).", "rev-vdW-DF2 single point in our DFT code, with a search for lower electronic states (146 atoms): 95 s on 16 vCPUs (Intel Xeon).", "RPBE single point in our DFT code, with a search for lower electronic states (146 atoms): 130 s on 16 vCPUs (Intel Xeon).", "HSE06-D3(BJ) single point in our DFT code, with a search for lower electronic states (146 atoms): 24 s on one H200.", "rev-vdW-DF2 single points on 3 structures in our DFT code, with a search for lower electronic states (146 atoms): 600 s on 16 vCPUs (Intel Xeon).", "RPBE single points on 3 structures in our DFT code, with a search for lower electronic states (146 atoms): 231 s on 16 vCPUs (AMD EPYC).", "HSE06-D3(BJ) single points on 3 structures in our DFT code, with a search for lower electronic states (146 atoms): 69 s on one H200.", "r²SCAN+rVV10 force constants by finite differences in our DFT code, 4 runs (144 to 146 atoms): 349 to 884 s each on 16 vCPUs (AMD EPYC, Intel Xeon).", "r²SCAN+rVV10 force constants by finite differences in our DFT code (2 atoms): 40 s on 8 vCPUs (Intel Xeon)."]}